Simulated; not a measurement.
{"formula": "MgIr7", "space_group": "Fm-3m", "property": "Mössbauer parameters", "of": {"nucleus": "193Ir"}, "method": {"name": "r²SCAN", "program": "dft", "known_error": "These runs use's own PAW data, which differ from the ground state's."}, "notes": ["Spin–orbit coupling is left out, which can move the gradients at and beside Ir. In our tests it moved some heavy elements' by next to nothing, and Bi's in Bi₂Se₃ by over half."], "caution": "Some of these results are doubtful; see the notes after them.", "values": {"sites": {"Ir1": {"isomer_shift_mm_per_s": 0.24, "quadrupole_splitting_mm_per_s": 0}, "Ir2": {"isomer_shift_mm_per_s": 0.22, "quadrupole_splitting_mm_per_s": 1.4, "Vzz_1e21_V_per_m2": 8.98, "asymmetry": 0.24, "Vzz_axis": "along ⟨110⟩ (towards a neighbouring Ir)"}}, "mean_isomer_shift_mm_per_s": 0.22}, "structure": {"cell": {"a": 7.697}, "sites": [["Mg", "4a", 0, 0, 0], ["Ir", "4b", 0.5, 0.5, 0.5], ["Ir", "24d", 0, 0.25, 0.25]], "relaxed_in": "r²SCAN", "starting_structure": "a calculated one from the Alexandria database"}, "ground_state": {"method": "r²SCAN", "program": "dft", "energy_above_hull_meV_per_atom": 0, "magnetic_order": "none"}, "notes_on_the_results": {"notes": ["The parameters are for atoms at rest. Velocities are for the γ ray of 73 keV. The splitting has the sign of eQVzz, for the ground level's tabulated quadrupole moment Q of +751 mb (Stone, IAEA, INDC(NDS)-0833, 2021). A site's number counts its element's sites in the structure's order.", "At Ir2, a coarser mesh of k-points changes the quadrupole splitting by 0.09 mm/s.", "By Löwdin's projections in the DFT code, Ir1's d orbitals hold 7.83 electrons; Ir2's d orbitals hold 7.98 electrons, and dxy + dx²−y² − (dxz + dyz)/2 − dz² is +0.22, with z along the axis of Vzz. These counts move charge from anions to cations, so they compare only between sites with like neighbours, and to about 0.03 electron. A positive imbalance makes Vzz more positive, but uneven p orbitals, which aren't counted, often outweigh it.", "The isomer shift is against Ir metal, from the density at the nucleus by a straight line that is fitted to the measured shifts of 7 sites. So few sites make the known error itself unsure, and five of them are complex ions, which we calculated in salts of our own choice."]}, "run_times": {"this_property": ["r²SCAN single point with electric field gradients (8 atoms, 15×15×15 k-mesh): 44 s on 4 vCPUs (Intel Xeon).", "r²SCAN single point with electric field gradients on a coarser k-mesh as a check (8 atoms, 12×12×12 k-mesh): 32 s on 4 vCPUs (Intel Xeon).", "r²SCAN single point (8 atoms, 9×9×9 k-mesh): 9 s on 4 vCPUs (AMD EPYC).", "Together these used 5.7 vCPU-minutes."]}}